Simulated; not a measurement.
{"formula": "BaSrVF6", "space_group": "P-31c", "property": "orbital make-up of the electronic states", "method": {"name": "r²SCAN+U (U = 1 eV on V), with Löwdin's projections of the states", "program": "our DFT code", "known_error": "In our tests on eleven compounds of Cr to Ni, VASP's U, which acts on other orbitals than our DFT code's, gave the d states 1 to 9 points more of the valence edge, in one made the lowest empty state another band's, and moved the d states' centre up by up to 0.4 eV and the anion's p down by up to 0.6 in the five where those were compared, while another choice of orbitals often changes a share by 10 to 60% of itself."}, "notes": ["Our DFT code projects the states on free atoms' orbitals, made orthogonal by Löwdin's method, and our own script averages over energy, so counts and shares are approximate.", "A shell's centre is the mean energy of the middle 80% of its filled states, over all its element's atoms, and its marks are the means around their 10% and 90% points. Its count includes its share of the bonds, so a formally empty shell has one too.", "What a shell has below the lowest energy that is counted, as in the 2s bands of N, O and F, is left out, so its count can be short.", "Energies are from the valence-band top, and states are counted down to −12 eV, or −17 for Ba 5p. A shell may have gaps between its marks, so its centre is a mean and needn't be a level. Weight in a distant band can pull a mark far out, and the centre too.", "The U lowers the filled states of the shell that it acts on and raises the empty ones, so these figures depend on its size.", "The shares of the highest filled and the lowest empty state are means over any states that are degenerate with them. Those within 0.3 eV can differ, since a flatter band nearby can outweigh that state.", "The empty d shells of Ba and Sr are projected on for the shares, and not for the counts.", "The d shells of Ba and Sr are wide enough to take in part of the neighbours' states, so their weight in the filled states can be too high.", "These states are calculated without spin–orbit coupling, which would split Ba 5p.", "The remaining notes are on the crystal's structure and ground state.", "In our tests on five chlorides and bromides, the gap in r²SCAN with a U was up to 1.5 eV too narrow. We have tested no fluoride, whose gap may be several eV too narrow.", "r²SCAN+U can choose the wrong magnetic order, or give one to a crystal that really has none."], "caution": "Some of these results are doubtful; see the notes after them.", "values": {"filled_shells": {"Ba 5p": {"electrons_per_atom": 5.9, "centre_eV": -13.31, "lower_mark_eV": -13.3, "upper_mark_eV": -12.2}, "V 3d": {"electrons_per_atom": 3.4, "centre_eV": -0.76, "lower_mark_eV": -6.3, "upper_mark_eV": 0.0}, "F 2p": {"electrons_per_atom": 5.7, "centre_eV": -5.92, "lower_mark_eV": -6.6, "upper_mark_eV": -5.3}}, "shares_within_0.3_eV_of_the_valence_band_top_percent": {"V 3d": 91, "F 2p": 8}, "shares_within_0.3_eV_of_the_conduction_band_bottom_percent": {"Sr 4d": 2, "F 2p": 1, "the rest": 96}, "shares_of_the_highest_filled_state_percent": {"V 3d": 92, "F 2p": 8}, "shares_of_the_lowest_empty_state_percent": {"Sr 4d": 2, "the rest": 98}, "other_spins_edge_below_the_valence_band_top_eV": 5.08, "other_spins_edge_above_the_conduction_band_bottom_eV": 0.17, "top_and_bottom_have_opposite_spins": false}, "structure": {"cell": {"a": 5.943, "c": 10.785}, "sites": [["Ba", "2b", 0, 0, 0], ["Sr", "2c", "1/3", "2/3", 0.25], ["V", "2d", "2/3", "1/3", 0.25], ["F", "12i", 0.0394, 0.3748, 0.6416]], "relaxed_in": "r²SCAN+U (U = 1 eV on V)", "starting_structure": "a calculated one from the Alexandria database"}, "ground_state": {"method": "r²SCAN+U", "program": "our DFT code", "energy_above_hull_meV_per_atom": 101, "magnetic_order": "ferromagnetic", "kind_of_order_is_decided_in_this_method": false}, "notes_on_the_results": {"notes": ["The highest energy at which Ba 5p holds most of the states is −13.28 eV, and the next band begins 6.10 eV above that.", "The rest of the states lies in shells that aren't named, such as most elements' outer s, or in no orbital, as between the atoms. At the conduction-band bottom it is so large that the named shells are a poor description. Most metals' empty p shells aren't projected on, so their neighbours' counts and shares take in part of that weight.", "The remaining notes are on the crystal's structure and ground state.", "The magnetic order is undecided, since the lowest states are too close to rank with confidence.", "The gap depends on the order: in r²SCAN+U and on the same k-points, another state, with opposed spins and no net moment, has a gap that is 0.09 eV wider."]}, "run_times": {"this_property": ["Our DFT code, r²SCAN+U single point with density of states, 2 runs (18 atoms, 75 k-points, 726-point k-mesh for the density of states, spin-polarised): 41 to 46 s each on 16 vCPUs (AMD EPYC).", "Of these, the runs added for the analysis of the shells (methods run: r²SCAN+U) used 11 vCPU-minutes.", "Of these, the runs added for the analysis of the band edges (methods run: r²SCAN+U) used 12 vCPU-minutes.", "A calculation may also rest on runs that weren't added for it."]}}